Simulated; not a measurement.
{"formula": "LaScO2Te", "space_group": "Cmcm", "property": "elastic stiffness", "method": {"name": "r²SCAN, from the stresses under strains of about 1% with the atoms relaxed, at 0 K", "program": "dft", "known_error": "In our tests of r²SCAN on semiconductors and insulators without moments, the bulk modulus was typically 6% from the measured one (167 crystals), and the shear modulus 4%, mostly too high (57)."}, "notes": ["The constants are the independent ones, in Voigt's notation, with x along a and y in the plane of a and b.", "The values leave out spin–orbit coupling.", "The remaining notes are on the crystal's structure and ground state.", "The gap in r²SCAN is typically 20 to 30% too narrow, by our tests.", "With spin–orbit coupling a gap in r²SCAN is usually too narrow, so it needn't be nearer the real one than the gap without."], "values": {"bulk_modulus_GPa": null, "shear_modulus_GPa": null, "young_modulus_GPa": null, "poisson_ratio": null, "elastically_stable": false, "elastic_constants_GPa": {"C11": 153, "C12": 37.7, "C13": 62.1, "C22": 110, "C23": 40.7, "C33": 160, "C44": 0.6, "C55": 64.6, "C66": -9.7}, "density_g_per_cm3": 5.78}, "structure": {"cell": {"a": 5.635, "b": 12.644, "c": 5.538}, "sites": [["La", "4c", 0, 0.1035, 0.25], ["Sc", "4c", 0, 0.4358, 0.25], ["O", "8e", 0.2677, 0, 0], ["Te", "4c", 0, 0.7507, 0.25]], "relaxed_in": "r²SCAN", "starting_structure": "a calculated one from the Alexandria database"}, "ground_state": {"method": "r²SCAN", "program": "dft", "energy_above_hull_meV_per_atom": 86, "magnetic_order": "none"}, "notes_on_the_results": {"notes": ["The crystal is mechanically unstable, and has no moduli: the strain ε₆ lowers its energy."]}, "run_times": {"this_property": ["r²SCAN relaxation in a fixed cell for the elastic constants, 6 runs (10 atoms, 90 k-points): from 7 s to 16 s (both of those: 4 steps) on 16 vCPUs, summing to 65 s.", "r²SCAN relaxation in a fixed cell for the elastic constants (10 atoms, 90 k-points, 1 step): 8 s on 4 vCPUs (AMD EPYC).", "Together these used 18 vCPU-minutes."]}}